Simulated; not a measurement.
{"material": "rutile TiO₂ with 1 Sr for Ti and 2 Ta for Ti in 8 formula units, in the lowest arrangement found, stress-free", "wanted": "its permittivity, soft modes and gap, as a capacitor's dielectric", "series": ["rutile TiO₂ with 1 Sr for Ti in 8 formula units, made neutral, in the lowest arrangement found, stress-free: what makes it neutral changes", "rutile TiO₂ with 1 M for Ti and 2 Ta for Ti in 8 formula units, in the lowest arrangement found, stress-free: M changes", "rutile TiO₂ with 1 Sr for Ti and 2 M for Ti in 8 formula units, in the lowest arrangement found, stress-free: M changes", "rutile TiO₂ with n times 1 Sr for Ti and 2 Ta for Ti, in the lowest arrangement found, stress-free: the share changes"], "method": "Plane-wave PAW DFT in VASP 6.6.1 (a patched build, r10 and r13), at 0 K and without spin, in a neutral periodic cell, Ti₅SrTa₂O₁₆. It has a cutoff of 600 eV, mostly the GW potentials, a correction for Pulay stress, and 16 k-points, moved a quarter of a step off Γ. The learned potential PET-MAD relaxed all 12 distinct arrangements of the added and missing atoms. It then searched for distortions from 202 shaken starts, and PBEsol relaxed its lowest 6 minima and went on from the lowest. The arrangements had two searches, of which the second and longer favoured symmetric ones, and replaced the first only if PBEsol put it 3 meV per formula unit lower. As the cell repeats, its added Ta and Sr atoms form an endless network of sites under 4.7 Å apart, with the arrangement that is lowest in r²SCAN+rVV10 and the LDA. As the cell repeats, its added Ta and Sr atoms form endless rows of sites under 4.7 Å apart, with the arrangement that is lowest in PBEsol. Each functional relaxed the atoms and the lattice itself, and went on downhill wherever a vibration at Γ was unstable, alone or with a strain, whose stiffness was taken from the learned potential. So only distortions with this cell's period were tried. PBEsol had put 2 other forms of the rutile cell, with up to 4.5% less volume, within 12 meV per formula unit of its own, so r²SCAN+rVV10 and the LDA then relaxed them too. Since the functionals then had different forms of the rutile cell, PBEsol relaxed another functional's form too. That gave no minimum of this phase over 0.5 meV per formula unit below the one that each functional already had, which may be such a form itself. Each functional's values are for the lowest minimum of this phase that it reached, to within 0.5 meV per formula unit, and any force constants that it takes from PBEsol are for PBEsol's own relaxation of that form or of its start. Force constants are by central differences: along all 69 directions in PBEsol, and along the soft and polar ones (15 in r²SCAN+rVV10 and 10 in the LDA) in the others, with PBEsol's between the rest. Optical permittivities and Born charges are by perturbation theory, which VASP doesn't have for meta-GGAs. So each permittivity that is labelled r²SCAN+rVV10 has that functional's structure and forces, but PBEsol's optical part and Born charges on that structure. For fields of 1 MV/cm, the atoms are relaxed at fixed strain under the field's forces on their zero-field Born charges, with the symmetry that the field leaves. Gaps are on a finer mesh through Γ. A hybrid's is for the r²SCAN+rVV10 structure, as PBEsol's gap there plus the hybrid's change from it on a coarse mesh. The dielectric-dependent hybrid is PBE0 with its share of exact exchange set to 1 over PBEsol's mean optical permittivity there.", "definitions": "Permittivities are relative and at fixed strain, for one domain with classical ions at 0 K, and have no part from moving walls, hopping defects or carriers. a, b and c are the conventional axes of the ideal rutile structure, as this cell deforms them. Where it shears them, values along a, b and c are along the three perpendicular directions that lie nearest to them. A mean is a third of the trace. A numerical range is for every force constant being 0.1 eV/Å² stiffer or softer, and a permittivity is given as over a value where a direction that carries a dipole is too flat to resolve. The permittivity between two fields is the change in electric displacement over the change in field, each applied to the relaxed cell. An axis's soft mode is the lowest transverse vibration that gives at least a tenth of the ions' permittivity along it, or else the one that gives most. Where several give about a tenth, a slight change in the forces can change which that is. A negative frequency is an imaginary one. A polar distortion is one that allows a polarisation which the ions on their ideal sites wouldn't, and may be only a dopant's off-centring. Shifts are from the nearest ideal sites, less the anions' mean shift. Their polarisation has no part from the electrons, and includes that of the atoms that move around a dopant or vacancy, which isn't ferroelectricity. Space groups hold within 0.012 Å, and coordinations are Hoppe's effective ones. A cell's framework is the bonds of the cations on Ti's sites, up to 1.3 times each one's mean length. The cell counts as its phase while it keeps most of the ideal framework's bonds, gains few others, and keeps roughly its shape, so it may be tilted, distorted, or rebuilt around a dopant.", "known_errors": ["Against measurements, where the first method is judged by marks that were set beforehand. In these checks alone, a cell with any polar distortion counts as having a 1/ε of 0, since none of the measured crystals is ferroelectric.", "1/ε of rutile, anatase, SnO₂ and GeO₂ at room temperature, in r²SCAN+rVV10, PBEsol and the LDA: 7 values are off by a mean 27%, 31% and 21%, or with signs −23%, −31% and −19% (mark 20%). That misses.", "1/ε of rutile, titanates and BaZrO₃ under 50 K, in r²SCAN+rVV10, PBEsol and the LDA: 6 values are off by a mean 32%, 49% and 31%, or with signs −27%, −49% and −2.7% (mark 20%). That misses.", "1/ε between undoped oxides or their axes, in r²SCAN+rVV10, PBEsol and the LDA: 20 changes are off by 23%, 24% and 26% of their mean size (mark 50%); the sign is right in 20, 20 and 20 of 20 (mark 80%). That passes. Scored again afterwards, with each polar cell's own permittivity: 20 changes are off by 24%, 26% and 26% of their mean size; the sign is right in 20, 19 and 20 of 20.", "1/ε with doping or alloying, in rutile, perovskites and MgO, where Al in rutile has only a sign, in r²SCAN+rVV10, PBEsol and the LDA: 7 changes are off by 132%, 122% and 136% of their mean size (mark 50%); the sign is right in 8, 5 and 7 of 10 (mark 80%). That misses. Scored again afterwards, with each polar cell's own permittivity: 7 changes are off by 62%, 72% and 63% of their mean size; the sign is right in 8, 6 and 7 of 10.", "SrTiO₃'s permittivity between ±1 MV/cm at room temperature, from a fit that is probably extrapolated, and which of two directions in rutile a field lowers more, in r²SCAN+rVV10, PBEsol and the LDA: 1 value is off by 39%, 54% and 17%, or with signs 39%, 54% and 17% (mark 30%); the sign is right in 1, 1 and 1 of 1 (mark 100%). That misses.", "Undoped oxides' soft modes at room temperature, in r²SCAN+rVV10, PBEsol and the LDA: 11 values are off by a mean 17%, 27% and 15%, or with signs −14%, −27% and −9% (mark 15%). That misses.", "Undoped oxides' lattice constants at room temperature, in r²SCAN+rVV10, PBEsol and the LDA: 12 values are off by a mean 0.2%, 0.3% and 1.2%, or with signs −0.2%, −0.3% and −1.2% (mark 0.5%). That passes.", "Undoped oxides' optical permittivity, which for the first method is PBEsol's on its structure, in r²SCAN+rVV10, PBEsol and the LDA: 7 values are off by a mean 15%, 16% and 15%, or with signs 15%, 16% and 15% (mark 10%). That misses.", "Undoped oxides' gaps, mostly optical ones, in HSE06, the dielectric-dependent hybrid, r²SCAN+rVV10, PBEsol and the LDA: 18 values are off by a mean 8%, 6%, 29%, 42% and 40%, or with signs −2.6%, 3.0%, −29%, −42% and −40% (mark 10%); 11 changes are off by 38%, 20%, 38%, 48% and 43% of their mean size (mark 50%); the sign is right in 10, 11, 10, 9 and 10 of 11 (mark 80%). That passes.", "Undoped rutile TiO₂ is much too soft here. Its permittivity in r²SCAN+rVV10 is about 270 along a and 440 along c, against a measured 90 and 167 at room temperature, and 115 and 251 at 4 K (Samara and Peercy). So it probably turns polar too readily with strain or dopants. In PBEsol even the stress-free crystal distorts, by its vibration at (½, ½, ¼), which the real one doesn't.", "A ferroelectric cell's permittivity is that of one frozen domain. So a dopant or strain that makes it more polar can lower it here, and yet raise it at room temperature, by bringing the Curie point nearer. No such permittivity has a check against measurements.", "A finer k-mesh moved a soft mode's force constant by up to 0.1 eV/Å² in rutile, anatase and SrTiO₃, which is about 3% of a permittivity of 100, and 30% of one of 1,000. Equivalent axes can differ by as much. Four cases were repeated whole on finer meshes, which moved their gaps by under 1%.", "In the first 63 repeats in Quantum ESPRESSO, with other potentials, PBEsol's 1/ε differed by a median 3%. Soft crystals differed more: KTaO₃'s permittivity was about 330 here and 2,500 there, and BaO's 109 and 75.", "A doped cell is one arrangement, and not an average over them. So the arrangement, and the cell's shape, can decide the sign of a change, and of a trend with the share.", "The learned potential slightly favours polar forms. Of the first 135 cells that were searched again from another seed, two ended lower, by 1 and 4 meV per formula unit. "], "doubts": ["Some of these results are doubtful; see the notes after them."], "static_permittivity_along_a_b_c": {"r²SCAN+rVV10": [68.2, 68.2, 101], "PBEsol": [32.7, 32.7, 34.9], "LDA": [67.7, 64.7, 88.2]}, "mean_static_permittivity": {"r²SCAN+rVV10": 79.1, "PBEsol": 33.4, "LDA": 73.6}, "principal_static_permittivities": {"r²SCAN+rVV10": [40.5, 68.4, 129], "PBEsol": [12.3, 35.0, 53.0], "LDA": [47.5, 61.7, 112]}, "optical_permittivity_along_a_b_c": {"PBEsol on the r²SCAN+rVV10 structure": [5.76, 5.76, 6.48], "PBEsol": [5.07, 5.07, 6.01], "LDA": [5.93, 5.94, 6.62]}, "along each form's most polarisable axis (c in r²SCAN+rVV10 and the LDA, by r²SCAN+rVV10's values; c in PBEsol)": {"static_permittivity's_numerical_range": {"r²SCAN+rVV10": [86.3, 129], "PBEsol": [34.3, 35.7], "LDA": [78.4, 105]}, "permittivity_between_fields_of_±1_MV_per_cm": {"r²SCAN+rVV10": 98.8, "PBEsol": 35.0, "LDA": 91.2}, "polarisation_gained_in_each_field_uC_per_cm2": {"r²SCAN+rVV10": [7.31, 10.01], "PBEsol": [2.98, 3.04], "LDA": [6.65, 9.32]}, "energy_stored_in_each_field_J_per_cm3": {"r²SCAN+rVV10": [3.42, 4.94], "PBEsol": [1.48, 1.52], "LDA": [3.17, 4.86]}}, "soft_mode_along_a_b_c_per_cm": {"r²SCAN+rVV10": [39, 39, 39], "PBEsol": [200, 200, 112], "LDA": [52, 52, 52]}, "its_share_of_the_ions'_permittivity": {"r²SCAN+rVV10": [0.27, 0.27, 0.5], "PBEsol": [0.28, 0.28, 0.28], "LDA": [0.27, 0.19, 0.32]}, "the_cell's_lowest_and_highest_optical_vibration_per_cm": {"PBEsol": [56, 874]}, "gap_eV": {"r²SCAN+rVV10": 2.54, "PBEsol": 2.59, "LDA": 2.07, "HSE06": 3.73, "dielectric-dependent hybrid": 3.69}, "dielectric-dependent_hybrid's_share_of_exact_exchange": 0.167, "space_group": {"r²SCAN+rVV10": "Cm, with a polar distortion", "PBEsol": "Cm, with a polar distortion", "LDA": "P1, with a polar distortion"}, "a_b_c_A": {"r²SCAN+rVV10": [4.769, 4.769, 3.094], "PBEsol": [4.959, 4.959, 3.053], "LDA": [4.723, 4.705, 3.061]}, "angles_deg": {"r²SCAN+rVV10": [89.2, 89.2, 86.9], "PBEsol": [91.1, 91.1, 81.9], "LDA": [89.4, 89.5, 87.6]}, "volume_per_formula_unit_A3": {"r²SCAN+rVV10": 35.12, "PBEsol": 37.16, "LDA": 33.97}, "mean_polar_shift_of_Ti_along_a_b_c_A": {"r²SCAN+rVV10": [0.106, 0.106, 0.036], "PBEsol": [0.09, 0.09, 0.019], "LDA": [0.079, 0.11, 0.049]}, "polarisation_of_the_ions'_shifts_by_formal_charges_uC_per_cm2": {"r²SCAN+rVV10": 16.5, "PBEsol": 16.0, "LDA": 14.9}, "saddles_that_it_left": {"LDA": ["Cm, with a vibration of 23i per cm, for a gain of 0.37 meV per formula unit"]}, "what_explains_them_in_r²SCAN+rVV10": {"by_element": {"Ti": {"mean_bond_A": 1.919, "shortest_bond_A": 1.764, "coordination": 4.9, "largest_shift_A": 0.36, "mean_PBEsol_born_charge_along_a_b_c_e": [5.2, 5.2, 6.53]}, "Ta": {"mean_bond_A": 1.98, "shortest_bond_A": 1.906, "coordination": 5.7, "largest_shift_A": 0.1, "mean_PBEsol_born_charge_along_a_b_c_e": [7.4, 7.4, 7.39]}, "Sr": {"mean_bond_A": 2.334, "shortest_bond_A": 2.264, "coordination": 5.9, "largest_shift_A": 0.1, "mean_PBEsol_born_charge_along_a_b_c_e": [2.73, 2.73, 3.18]}, "O": {"largest_shift_A": 0.42, "mean_PBEsol_born_charge_along_a_b_c_e": [-2.72, -2.72, -3.16]}}, "framework's_bonds": {"ideal": 48, "lost": 3, "new": 0}, "valence_edge": {"over_the_mean_potential_at_the_oxygen_cores_eV": 122.64, "elements'_shares": {"O": 0.99}}, "conduction_edge": {"over_the_mean_potential_at_the_oxygen_cores_eV": 125.18, "elements'_shares": {"Ti": 0.87, "Ta": 0.08, "O": 0.05}}}, "changes": {"from": "rutile TiO₂, stress-free", "1000 over the mean static permittivity": {"r²SCAN+rVV10": 9.5, "PBEsol": 27.8, "LDA": 9.5, "methods_agree_on_the_sign": "yes"}, "the permittivity between fields of ±1 MV/cm along the most polarisable axis": {"r²SCAN+rVV10": -205.2, "PBEsol": -380.0, "LDA": -180.8, "methods_agree_on_the_sign": "yes"}, "the gap, in eV": {"r²SCAN+rVV10": 0.33, "PBEsol": 0.72, "LDA": 0.23, "HSE06": 0.33, "dielectric-dependent hybrid": 0.69, "methods_agree_on_the_sign": "yes"}}, "r²SCAN+rVV10_structure": {"cell_A": [[4.896, 4.896, 0.068], [4.639, -4.639, 0.0], [-4.811, -0.172, -6.221]], "fractional_positions": {"Ti": "0.3504 0.8838 0.7675; 0.8936 0.3576 0.7153; 0.3058 0.2594 0.5187; 0.6244 0.1165 0.2331; 0.5278 0.4967 0.9934", "Ta": "0.1314 0.6287 0.2574; 0.7316 0.7438 0.4876", "Sr": "0.9880 0.0041 0.0082", "O": "0.3829 0.1881 0.7633; 0.3829 0.5752 0.7633; 0.0521 0.7521 0.5042; 0.4538 0.7479 0.4958; 0.1601 0.3685 0.3162; 0.1601 0.9477 0.3162; 0.1669 0.4998 0.9996; 0.8514 0.0611 0.6979; 0.8514 0.6368 0.6979; 0.5580 0.2499 0.4998; 0.9269 0.2407 0.4813; 0.6112 0.4221 0.2336; 0.3128 0.9970 0.9940; 0.6568 0.9999 0.9999; 0.6112 0.8115 0.2336; 0.8084 0.5111 0.0221"}}, "notes_on_the_results": {"doubts": ["The rutile cell ends in another form in PBEsol than in r²SCAN+rVV10 and the LDA, so their values are for different structures, in which some distances differ by about 2.0 Å or more, even at one volume.", "The functionals differ more than twofold on the static permittivity along each form's most polarisable axis (c in r²SCAN+rVV10 and the LDA, by r²SCAN+rVV10's values; c in PBEsol).", "In r²SCAN+rVV10, PBEsol and the LDA the cell is polar, so its permittivity may be a frozen ferroelectric's, and far from that at room temperature.", "In r²SCAN+rVV10 a vibration is so flat that the space group, and the directions of any tilts or polarisation, aren't settled."]}, "run_times": ["a search with the learned potential PET-MAD, 3 runs (24 atoms): 106 to 168 s each on 16 vCPUs (AMD EPYC).", "a search with the learned potential PET-MAD, 3 runs (24 atoms): 212 to 282 s each on 32 vCPUs (AMD EPYC).", "PBEsol relaxation in VASP, 22 runs (24 atoms): 103 to 908 s each on 16 vCPUs (AMD EPYC, Intel Xeon).", "PBEsol forces on displaced atoms in VASP, 22 runs (24 atoms): 840 to 1,856 s each on 16 vCPUs (AMD EPYC, Intel Xeon).", "r²SCAN+rVV10 relaxation in VASP, 13 runs (24 atoms): 315 to 1,436 s each on 16 vCPUs (AMD EPYC, Intel Xeon).", "PBEsol permittivity and Born charges by perturbation theory in VASP, 4 runs (24 atoms): 561 to 1,448 s each on 16 vCPUs (AMD EPYC, Intel Xeon).", "r²SCAN+rVV10 forces on displaced atoms in VASP, 20 runs (24 atoms): 703 to 1,617 s each on 16 vCPUs (AMD EPYC, Intel Xeon).", "LDA relaxation in VASP, 8 runs (24 atoms): 134 to 1,213 s each on 16 vCPUs (AMD EPYC, Intel Xeon).", "LDA forces on displaced atoms in VASP, 14 runs (24 atoms): 201 to 1,072 s each on 16 vCPUs (AMD EPYC, Intel Xeon).", "r²SCAN+rVV10 relaxation under constant forces in VASP, 4 runs (24 atoms): 797 to 2,269 s each on 16 vCPUs (AMD EPYC, Intel Xeon).", "r²SCAN+rVV10 levels on a fine mesh in VASP (24 atoms): 706 s on 16 vCPUs (AMD EPYC).", "PBEsol relaxation under constant forces in VASP, 2 runs (24 atoms): 394 to 445 s each on 16 vCPUs (AMD EPYC).", "PBEsol levels on a fine mesh in VASP, 5 runs (24 atoms): 199 to 433 s each on 16 vCPUs (AMD EPYC, Intel Xeon).", "LDA permittivity and Born charges by perturbation theory in VASP (24 atoms): 1,402 s on 16 vCPUs (AMD EPYC).", "LDA relaxation under constant forces in VASP, 2 runs (24 atoms): 628 to 670 s each on 16 vCPUs (AMD EPYC).", "LDA levels on a fine mesh in VASP (24 atoms): 566 s on 16 vCPUs (AMD EPYC).", "HSE06 single point in VASP, 4 runs (24 atoms): 1,016 to 1,752 s each on 32 vCPUs (AMD EPYC, Intel Xeon).", "dielectric-dependent hybrid single point in VASP (24 atoms): 662 s on 32 vCPUs (Intel Xeon)."]}